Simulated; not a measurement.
{"formula": "C18H8N4Se2Te2", "space_group": "P-1", "property": "optical response and colour of a metal", "method": {"name": "r²SCAN+rVV10", "program": "dft", "known_error": "In our tests on 21 metals, its reflectance near 633 nm missed the measured one by 4 percentage points in the median, but by 19 to 28 in copper, TiN and AuAl₂, and in an earlier test by 38 in VN."}, "notes": ["The spectrum is that of independent particles, without local fields or spin–orbit coupling. The free electrons' damping isn't calculated, but taken as 0.1 eV. The transitions between bands are smeared by 0.1 eV, and their lifetimes, which would smooth peaks and dips, are left out.", "A reflectance is a flat surface's at normal incidence, and the colour is that of its mirror reflection in daylight. They and ε are means over polarisations. The film is free-standing and has that mean ε, and the sunlight is AM1.5G. The sphere is far smaller than the wavelength, and a value for a range is a mean over photon energy. The dip is the lowest clear local minimum from 390 to 750 nm, and its place is only rough."], "caution": "The crystal's structure or ground state is in some doubt; see the notes after the results.", "structure": {"cell": {"a": 3.827, "b": 7.347, "c": 16.066, "alpha": 86.84, "beta": 82.82, "gamma": 81.11}, "sites": [["C", "2i", 0.05, 0.0007, 0.0394], ["C", "2i", 0.0602, 0.6837, 0.4892], ["C", "2i", 0.0879, 0.3928, 0.5709], ["C", "2i", 0.1529, 0.5787, 0.5623], ["C", "2i", 0.1772, 0.1207, 0.1922], ["C", "2i", 0.2466, 0.9383, 0.2061], ["C", "2i", 0.3113, 0.6559, 0.6245], ["C", "2i", 0.3913, 0.8372, 0.6185], ["C", "2i", 0.4088, 0.555, 0.6969], ["H", "2i", 0.1084, 0.8254, 0.4808], ["H", "2i", 0.1606, 0.3092, 0.6255], ["H", "2i", 0.1985, 0.2194, 0.2383], ["H", "2i", 0.326, 0.878, 0.2651], ["N", "2i", 0.4683, 0.9844, 0.6167], ["N", "2i", 0.4936, 0.4779, 0.7581], ["Te", "2i", 0.2136, 0.7649, 0.112], ["Se", "2i", 0.0463, 0.2264, 0.0902]], "relaxed_in": "r²SCAN+rVV10", "starting_structure": "a measured one from the Crystallography Open Database"}, "values": {"unscreened_plasma_energy_of_free_electrons_eV": null, "polarisation_of_plasmon_and_onset": "none, as they are those of the mean ε", "lowest_plasmon_eV": null, "interband_onset_eV": null, "reflectance_percent": {"450 nm": 12, "550 nm": 12, "633 nm": 25, "650 nm": 24}, "permittivity_at_633_nm": {"ε1": 0.9, "ε2": 1.8}, "dip_in_reflectance": {"wavelength_nm": 490, "reflectance_percent": 7}, "interband_ε2": {"0.5 eV": 2.5, "0.75 eV": 0.8, "1 eV": 0.55, "1.25 eV": 1.2, "1.5 eV": 7.6, "2 eV": 1.2, "3 eV": 1.2, "5 eV": 3.0}, "colour_CIELAB": {"L*": 45, "a*": 14, "b*": 7, "C*": 16}, "sunlight_absorbed_by_an_opaque_piece_percent": 78, "daylight_through_a_10_nm_film_percent": 87, "width_of_hyperbolic_range_eV": 0.73, "absorption_of_a_small_sphere_in_water_um2_per_um3": {"400 to 700 nm": 6.7, "700 to 1350 nm": 4.1}, "mean_interband_ε2_from_800_to_2500_nm": 2.2}, "ground_state": {"method": "r²SCAN+rVV10", "program": "dft", "energy_above_hull_meV_per_atom": 453, "magnetic_order": "none"}, "notes_on_the_results": {"notes": ["In this method it is a semimetal, whose few free carriers depend on how the Fermi level is smeared. Their plasma energy comes out about 0.6 eV (1.0 along a, 0.3 at 18° from c and 0.2 at 16° from b), which is too rough to count as a value, and the plasmon gets none either.", "Up to 8 eV, the mean ε₂ of the transitions between bands has 6 peaks, of which the lowest in energy and the most prominent are 8.1 at 1.5 eV, 3.8 at 3.3 eV, 4.7 at 4.7 eV and 5.2 at 5.8 eV. It is already over 1 at 0.3 eV, the lowest energy that is looked at, so no onset is given. But it falls under 1 higher up. Counting only energies below 5 eV, it stays there longest from 3.65 eV, and that stretch ends at 4.26 eV.", "At 633 nm, by axis, ε is −4.2 + 4.7i at 34° from c, 2.3 + 0.38i at 34° from a and 4.6 + 0.31i at 25° from b. Depending on the polarisation, the reflectance runs from 5 to 56%, a contrast of 52 points by the unrounded values.", "Between 0.5 and 5 eV, a small sphere of it in water absorbs with its most prominent peak at 0.80 eV, where its cross-section for each volume is 40 μm² per μm³ and ε is −3.4 + 0.69i for the polarisation that absorbs most. The sphere's plasmon needs ε₁ near −3.5 and a small ε₂.", "From 0.31 eV to 1.04 eV the crystal is hyperbolic: ε₁ is negative for one polarisation and positive for another, and in both larger in size than ε₂. The loss matters least at 0.72 eV, where ε is −5.3 + 1.0i nearly perpendicular to the bc plane and 5.5 + 0.78i at 37° from b. Its lower end is set by the negative ε₁, and just beyond it ε is −41 + 45i along a. Its upper end is set by the negative ε₁, and just beyond it ε is −0.25 + 0.27i at 21° from a.", "The remaining notes are on the crystal's structure and ground state.", "The ground state's bands, in r²SCAN+rVV10, touch or overlap only slightly, and that functional can close a real gap."]}, "run_times": {"this_property": ["r²SCAN+rVV10 single point with independent-particle optics (34 atoms, 144 k-points, 221 bands, k·p interpolation between the k-points): 97 s on 16 vCPUs (AMD EPYC)."]}}